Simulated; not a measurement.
{"formula": "Bi3CuO6", "space_group": "P2_1", "property": "electric field gradients and quadrupole couplings", "method": {"name": "r²SCAN+U (U = 3 eV on Cu)", "program": "dft", "known_error": "In our tests on 74 crystals, none a known magnet or with a U, 83 quadrupole couplings lay typically 10% from the measured ones, but small ones can be far off, and in four salts with nearly degenerate d orbitals Fe's Mössbauer splittings were mostly 1.6 to 3 times too large."}, "notes": ["The gradients are for atoms at rest. Vzz is the tensor's principal value of largest size. A coupling is the size of eQVzz/h, for the isotope's tabulated quadrupole moment Q (Stone, IAEA, INDC(NDS)-0833, 2021, and for Bi arXiv:2503.19488). A site's number counts its element's sites in the structure's order. The gradients are calculated with harder PAW data than usual, which can change the gradients at elements other than Bi by about a tenth.", "Spin–orbit coupling is left out, which can move the gradients at and beside Bi. In our tests it moved some heavy elements' by next to nothing, and Bi's in Bi₂Se₃ by over half.", "The gradients are those of the magnetic state, whose order, uneven filling of the orbitals or slight distortion can give a site a gradient or an asymmetry that the structure's symmetry forbids. Where it makes a site's atoms differ, the largest is given. An NQR line leaves out the hyperfine field of that order, which would split it.", "The remaining notes are on the crystal's structure and ground state.", "In our tests on ten oxides and oxychlorides of divalent Cu, the gap in r²SCAN with a U missed measured ones by 0.4 eV on average, and was from 1.0 too narrow to 0.4 too wide.", "r²SCAN+U can choose the wrong magnetic order, or give one to a crystal that really has none.", "Where Cu is beyond divalent, the gap and the moments can be false: r²SCAN with a U gave both to LaCuO₃, whose films are paramagnetic metals (Wang et al., arXiv:2504.07369, 2025).", "With a U, an order of the d orbitals can distort a crystal far more than it really does."], "caution": "Some of these results are doubtful; see the notes after them.", "structure": {"cell": {"a": 7.266, "b": 5.637, "c": 7.648, "beta": 104.52}, "sites": [["Bi", "2a", 0.087, 0, 0.3906], ["Bi", "2a", 0.18, 0.9121, 0.9458], ["Bi", "2a", 0.4107, 0.4961, 0.6505], ["Cu", "2a", 0.4284, 0.4715, 0.1435], ["O", "2a", 0.0213, 0.5886, 0.9237], ["O", "2a", 0.1541, 0.7319, 0.6171], ["O", "2a", 0.1673, 0.2595, 0.6542], ["O", "2a", 0.334, 0.7688, 0.2132], ["O", "2a", 0.4327, 0.3294, 0.3792], ["O", "2a", 0.4786, 0.658, 0.9284]], "relaxed_in": "r²SCAN+U (U = 3 eV on Cu)", "starting_structure": "a calculated one from the Alexandria database"}, "values": {"sites": {"Bi1": {"Vzz_1e21_V_per_m2": -32.2, "asymmetry": 0.68, "Vzz_axis": "along a", "isotope": "209Bi", "quadrupole_coupling_size_MHz": 328, "highest_NQR_line_MHz": 52.6}, "Bi2": {"Vzz_1e21_V_per_m2": -34.1, "asymmetry": 0.12, "Vzz_axis": "at 38° to its shortest bond (to O)", "isotope": "209Bi", "quadrupole_coupling_size_MHz": 348, "highest_NQR_line_MHz": 57.9}, "Bi3": {"Vzz_1e21_V_per_m2": -12.7, "asymmetry": 0.83, "Vzz_axis": "at 15° to its shortest bond (to O)", "isotope": "209Bi", "quadrupole_coupling_size_MHz": 130, "highest_NQR_line_MHz": 20.4}, "Cu": {"Vzz_1e21_V_per_m2": -7.99, "asymmetry": 0.15, "isotope": "63Cu", "quadrupole_coupling_size_MHz": 42.5, "highest_NQR_line_MHz": 21.3}, "O1": {"Vzz_1e21_V_per_m2": 6.68, "asymmetry": 0.47, "isotope": "17O", "quadrupole_coupling_size_MHz": 4.13, "highest_NQR_line_MHz": 1.19}, "O2": {"Vzz_1e21_V_per_m2": 4.02, "asymmetry": 0.97, "isotope": "17O", "quadrupole_coupling_size_MHz": 2.49, "highest_NQR_line_MHz": 0.661}, "O3": {"Vzz_1e21_V_per_m2": 7.16, "asymmetry": 0.48, "isotope": "17O", "quadrupole_coupling_size_MHz": 4.43, "highest_NQR_line_MHz": 1.28}, "O4": {"Vzz_1e21_V_per_m2": -6.09, "asymmetry": 0.23, "isotope": "17O", "quadrupole_coupling_size_MHz": 3.77, "highest_NQR_line_MHz": 1.12}, "O5": {"Vzz_1e21_V_per_m2": -9.73, "asymmetry": 0.78, "isotope": "17O", "quadrupole_coupling_size_MHz": 6.02, "highest_NQR_line_MHz": 1.65}, "O6": {"Vzz_1e21_V_per_m2": -6.66, "asymmetry": 0.58, "isotope": "17O", "quadrupole_coupling_size_MHz": 4.13, "highest_NQR_line_MHz": 1.17}}}, "ground_state": {"method": "r²SCAN+U", "program": "dft", "energy_above_hull_meV_per_atom": 114, "magnetic_order": "antiferromagnetic"}, "notes_on_the_results": {"notes": ["By Löwdin's projections, Bi1's p orbital along the axis of Vzz holds 0.61 electrons, and the two across it 0.53 each on average; Bi2's p orbital along the axis of Vzz holds 0.63 electrons, and the two across it 0.53 each on average; Bi3's p orbital along the axis of Vzz holds 0.56 electrons, and the two across it 0.55 each on average. These counts move charge from anions to cations, so they compare only between sites with like neighbours, and to about 0.03 electron. In our tests an imbalance of under 0.2 electron followed the gradient poorly.", "Where the asymmetry is near 1, Vzz's sign and axis say little.", "The remaining notes are on the crystal's structure and ground state.", "The crystal's relaxation began in space group Cmc2_1 with 20 atoms in the primitive cell, and didn't keep that symmetry.", "The pattern of the opposed spins is in doubt, since the order that was lowest in rougher runs seems to lack a change of structure by which the ground state gained.", "Against the structure on which the magnetic orders were first compared, the lowest one's relaxation strains the crystal by up to 2.7% and shifts atoms by up to 0.87 Å.", "The electrons with a U may settle in several states, and this is the lowest that a search found in this cell.", "The ground state's band edges weren't searched for again with spin–orbit coupling, so its gap with that may be too wide."]}, "run_times": {"this_property": ["r²SCAN+U single point with electric field gradients (40 atoms, 180 k-points, spin-polarised, 800 eV cutoff): 9.8 min on 32 vCPUs (AMD EPYC).", "r²SCAN+U single point (40 atoms, 180 k-points, spin-polarised): 9.4 min on 16 vCPUs (AMD EPYC).", "Together these used 7.7 vCPU-hours."]}}